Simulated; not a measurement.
{"material": "amorphous In₅₆Sn₂₀Mg₁₉Si₅ oxide", "nominal_atomic_percent": {"In": 22.13, "Mg": 7.51, "O": 60.47, "Si": 1.98, "Sn": 7.91}, "how_its_cells_were_made": "The learned potential PET-MAD-S 1.6 cooled 6 melts of about 100 atoms (starting temperature 3100 to 4300 K) at 68 to 94 K/ps, with its pressure corrected to DFT's, to 45% of their starting temperature, and then to 300 K in a few ps. VASP, in r²SCAN+rVV10 without spin, then relaxed each glass's atoms and volume at 0 K. Springs kept the hot anions from pairing. So fast a quench leaves more disorder than a real glass has, and the composition may really crystallise or unmix.", "cell": "Number 4 of 6. One cell's values scatter about the glass's.", "atoms_in_the_cell": {"In": 22, "Mg": 8, "O": 61, "Si": 2, "Sn": 8}, "structure": {"method": "A learned potential's quench, last relaxed in r²SCAN+rVV10 by our DFT code.", "cubic_cell_side_angstrom": 10.798, "positions_angstrom": {"In": [[0.78, 7.18, 6.86], [5.91, 0.07, 7.31], [8.51, 6.35, 4.56], [3.52, 1.95, 6.18], [9.13, 7.85, 1.42], [0.51, 9.43, 4.13], [6.71, 3.79, 5.8], [3.86, 8.84, 5.44], [0.51, 2.31, 8.96], [6.44, 9.73, 10.15], [2.49, 4.97, 9.0], [9.01, 1.31, 6.52], [3.37, 0.46, 9.09], [8.44, 1.38, 9.84], [0.74, 10.25, 7.35], [3.8, 10.28, 1.75], [0.95, 3.85, 5.76], [3.5, 8.03, 9.47], [3.73, 5.59, 6.16], [8.82, 0.37, 2.14], [9.04, 3.31, 3.37], [5.83, 1.97, 1.23]], "Mg": [[5.67, 3.26, 8.76], [8.77, 8.92, 6.29], [6.07, 7.35, 0.77], [2.93, 3.89, 2.99], [0.24, 4.74, 0.81], [4.54, 5.3, 0.15], [2.58, 7.16, 1.63], [2.84, 2.6, 0.28]], "O": [[10.44, 3.13, 7.13], [10.48, 1.63, 3.3], [4.16, 4.94, 4.24], [9.4, 3.33, 9.59], [5.27, 6.78, 9.53], [2.01, 2.52, 4.52], [7.16, 4.82, 3.87], [4.58, 3.7, 1.79], [1.58, 5.28, 2.25], [1.88, 0.09, 3.36], [7.67, 5.43, 9.05], [7.54, 2.85, 7.65], [4.47, 6.53, 1.78], [2.69, 3.85, 6.99], [7.27, 0.41, 0.61], [1.7, 7.86, 3.31], [7.74, 7.94, 7.84], [7.74, 8.1, 10.6], [8.39, 2.68, 5.17], [4.73, 9.65, 8.61], [7.43, 10.77, 8.67], [7.92, 5.49, 6.42], [9.4, 3.73, 1.43], [4.74, 1.68, 7.96], [9.56, 6.04, 0.01], [1.67, 1.09, 10.24], [10.43, 8.45, 10.58], [1.97, 2.43, 2.02], [5.0, 8.72, 3.73], [6.58, 5.38, 0.96], [9.64, 6.4, 2.76], [7.43, 8.12, 4.98], [5.31, 2.46, 5.12], [7.1, 7.6, 2.48], [4.19, 1.03, 0.19], [10.3, 5.91, 8.09], [2.72, 6.42, 10.57], [7.34, 0.15, 5.83], [2.61, 6.69, 7.82], [4.91, 8.95, 0.49], [1.86, 8.97, 5.96], [10.27, 7.53, 5.15], [4.54, 0.01, 5.65], [10.29, 4.66, 4.49], [6.87, 2.93, 10.43], [10.03, 0.76, 8.33], [10.15, 10.43, 5.71], [9.99, 0.55, 0.36], [10.26, 8.57, 7.78], [4.04, 3.81, 9.81], [1.92, 9.53, 9.07], [4.95, 7.32, 6.42], [7.16, 10.13, 3.28], [9.9, 9.45, 2.56], [1.3, 3.8, 10.19], [7.4, 1.92, 2.83], [2.21, 9.21, 0.98], [4.81, 0.89, 2.81], [2.0, 1.15, 7.45], [1.69, 5.83, 5.41], [5.42, 4.76, 7.28]], "Si": [[1.32, 1.61, 3.23], [6.64, 8.63, 3.64]], "Sn": [[9.25, 7.42, 9.21], [8.96, 4.37, 7.84], [6.2, 0.86, 4.24], [5.54, 5.22, 2.79], [8.14, 4.52, 0.08], [6.33, 6.54, 7.81], [0.74, 10.1, 10.75], [0.6, 6.27, 3.72]]}}, "density": {"method": "The volume that VASP's r²SCAN+rVV10 gave after the learned potential's quench.", "known_error": "It was 4% from the measured density (root mean square) in 45 oxide glasses and dense films.", "g_per_cm3": 6.2}, "thermal_conductivity": {"method": "Calculated by the harmonic theory of Allen and Feldman, in r²SCAN+rVV10 without spin, by our plane-wave PAW DFT code. That relaxed the cell's atoms again at its volume, to 0.003 eV/Å, and found its force constants by perturbation theory, at 500 eV and Γ. They were interpolated to 4×4×4 wavevectors, with the long-ranged forces of the Born charges. A mode's diffusivity sums its couplings to the others by the heat flux, and we gave that sum's delta function a Gaussian's standard deviation of 1.1 meV, which is four spacings of the lower half of the modes. The modes have Bose–Einstein statistics, and the structure is frozen at every temperature. Anharmonicity, the long free paths of sound waves, any electrons' heat and a film's interfaces are left out.", "known_error": "It usually reads low, and it failed its check on films. For about 55 bulk oxide glasses at room temperature, it gave a median 0.8 of the measured value, and 0.65 to 1.1 for eight in ten. About a quarter of those were measured as diffusivities, which we multiplied by our own heat capacities. For 19 oxide and nitride films the median was 0.8 too, but that range was 0.5 to 1.6, and it predicted the changes between one laboratory's films no better than assuming none. In–Zn and In–Ga–Zn oxides read 0.45 to 0.75, and no oxide of Hf or Zr could be checked. Other temperatures are nearly unchecked, and the cold values can be much lower still, as Si₃N₄'s was at 100 K.", "at_300_k_w_per_m_k": 0.818, "along_x_y_and_z_at_300_k_w_per_m_k": [0.802, 0.814, 0.839], "by_temperature_w_per_m_k": {"100 K": 0.429, "150 K": 0.582, "200 K": 0.691, "250 K": 0.766, "300 K": 0.818, "400 K": 0.881, "500 K": 0.915, "600 K": 0.935}}, "dielectric_response": {"method": "Perturbation theory in r²SCAN+rVV10 by our DFT code, on a shifted 2×2×2 mesh, with the ions' part from the harmonic modes at Γ. One soft mode can dominate that part in a cell.", "known_error": "These weren't themselves checked against measurements. In 356 oxide cells both constants were a median 2% above those of a method in VASP, whose static constant erred by about 25% against measured oxides. That one was 1.6 to 1.8 times too high for five of nine films with much La or Zr, and only 0.4 to 0.6 of the four highest measured constants, those of Nb₂O₅, SrTa₂O₆, LaLuO₃ and a bismuth borate.", "electronic_dielectric_constant": 4.06, "static_dielectric_constant": 15.0, "mean_born_charges_e": {"In": 3.24, "Mg": 2.15, "O": -2.08, "Si": 3.19, "Sn": 3.97}}, "run_times": ["r²SCAN+rVV10 relaxation, perturbation theory with a field and Allen–Feldman sums in our DFT code (101 atoms): 540 s on 16 vCPUs (AMD EPYC)."]}